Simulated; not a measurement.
{"formula": "GdAs", "space_group": "Fm-3m", "property": "relaxed structure and ground state", "method": {"name": "BEEF-vdW", "program": "VASP 6.6.1", "in_general": "The crystal is relaxed with density functional theory in VASP, a plane-wave PAW code, using BEEF-vdW, a nonlocal van der Waals functional that was trained on molecules, solids and surfaces, with spin. DFT starts from a learned potential's guess (PET-MAD or PET-OMat) where that lies near the starting structure, and from the starting structure too where the guess goes far. A few collinear magnetic orders are tried wherever a moment survives, and the relaxation keeps the starting symmetry unless such an order lowers it. All this is at 0 K, for perfectly ordered crystals, without zero-point energy, spin–orbit coupling or a Hubbard U. VASP gives the energies, forces and stresses, and our own optimiser moves the atoms and the cell, with the stress corrected for the finite cutoff."}, "caution": "Some of these results are doubtful; see the notes after them.", "values": {"volume_Å3_per_atom": 26.17, "density_g_per_cm3": 7.37, "formation_energy_eV_per_atom": -1.513, "band_gap_eV": 0.0, "magnetic_order": "antiferromagnetic", "net_spin_moment_μB_per_formula_unit": 0.0, "largest_atomic_spin_moment_μB": 6.93}, "structure": {"cell": {"a": 5.938}, "sites": [["Gd", "4a", 0, 0, 0], ["As", "4b", 0.5, 0.5, 0.5]], "relaxed_in": "BEEF-vdW", "starting_structure": "a measured one from the Crystallography Open Database", "before_relaxation": {"space_group": "Fm-3m", "cell": {"a": 5.854}, "sites": [["Gd", "4a", 0, 0, 0], ["As", "4b", 0.5, 0.5, 0.5]]}}, "measured": ["Measured at an unlisted temperature: a = 5.854 Å (Wyckoff, Crystal Structures, volume 1, 1963; COD 9008637). The relaxed volume is 4.4% larger."], "notes_on_the_results": {"notes": ["Relaxed GdAs: space group Fm-3m, 2 atoms in the primitive cell, 26.17 Å³ per atom, 7.37 g/cm³", "Neighbours: Gd has 6 As at 2.97 Å [GdAs₆ octahedron]. As has 6 Gd at 2.97 Å.", "Formation energy: −1.513 eV per atom, from hcp Gd (space group P6_3/mmc, antiferromagnetic in BEEF-vdW, unlike the real metal) and grey As (space group R-3m).", "Magnetism: undecided, since the lowest states are too close to rank with confidence. One has a net moment of 7.0 μB per formula unit, and the results here are for another, which is antiferromagnetic, with no net moment. Spins are opposed in half of the Gd–Gd pairs at 4.20 Å and in all at 5.94 Å. The spins form alternating (111) layers, 3.4 Å apart. The moments within atomic spheres, whose radii are about 0.4 of each atom's shortest bond and so grow with it, are Gd ±6.93 μB.", "This is the lowest state found from four collinear starts. On the structure relaxed from parallel spins, rougher runs with fewer k-points give the states these energies in meV per Gd, by the share of Gd–Gd pairs that are opposed: this order (half at 4.20 Å and all at 5.94 Å), −1.7; parallel, 0; 2/3 at 4.20 Å and none at 5.94 Å, +0.3; 2/3 at 4.20 Å and 1/3 at 5.94 Å, +0.4. With each relaxed and with the full k-points, this state lies 1.7 meV per Gd below parallel spins.", "Band gap (BEEF-vdW): none, as the valence and conduction bands overlap, by at least 0.11 eV. The density of states at the Fermi level, averaged over about 0.1 eV, is 0.06 per eV per atom."]}, "run_times": {"this_calculation": ["VASP, BEEF-vdW single point, 7 runs (spin-polarised, light settings): from 18 s (2 atoms, 5×5×5 k-mesh) to 2.3 min (8 atoms, 256 k-points) on 16 vCPUs, summing to 8.4 min.", "The learned potential PET-OMat, finite-difference Hessian to precondition DFT's relaxation, 3 runs: from 8 s to 10 s (both of those: 2 atoms) on 4 vCPUs (AMD EPYC), summing to 26 s.", "VASP, BEEF-vdW relaxation, 4 runs (spin-polarised): from 1.9 min (2 atoms, 1,024 k-points, 3 steps) to 9.6 min (4 atoms, 1,372 k-points, 4 steps) on 16 vCPUs, summing to 17 min.", "VASP, BEEF-vdW single point with band energies (4 atoms, 1,372 k-points, bands at 550 k-points, spin-polarised): 7.9 min on 16 vCPUs (Intel Xeon).", "Together these used 8.8 vCPU-hours."]}}